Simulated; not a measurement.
{"formula": "LuPt2Si2", "space_group": "P4/nmm", "property": "phonon spectrum", "method": {"name": "harmonic phonons by finite displacements in r²SCAN", "program": "The DFT code for the forces and phonopy 4.13 for the interpolation, with our own scripts for the force constants and sums", "known_error": "In our tests on crystals that r²SCAN makes metals without moments, the entropy at 298 K was typically 2% from the measured one and at worst 13% too low (13 crystals), the highest optical frequency at Γ, without any longitudinal shift, typically 4% and at worst 14% (14), and the zone's boundary wasn't tested."}, "notes": ["The force constants are from frozen waves at 6 distinct wavevectors, on a superlattice that is at least 8 Å across.", "The electrons are smeared by 0.15 eV, which weakens any anomaly that comes from the Fermi surface.", "On a superlattice under 10 Å across the displacements may be off by 5% or more, since it has few of the long waves on which they rest.", "The sums over the modes are given whether or not the crystal survives to each temperature, and leave out anharmonicity, thermal expansion and the electrons' part.", "The k-points can move a metal's low modes far: in our tests a denser mesh raised one by half in one metal, and made a large imaginary one real in another.", "An instability that the Fermi surface causes between the calculated wavevectors could be missed, as could a weak one to a uniform strain.", "The Debye temperature is that of a Debye spectrum with the same mean frequency, and can lie far from the usual one, which rests on the sound waves.", "The dispersion's lines are in the reciprocal axes of the conventional cell, and run from Γ up to the wave that doubles the primitive cell. A point with * is interpolated, which is least sure for the lowest branches, and can make a real mode imaginary. On a superlattice under 10 Å across, a low mode with * can be off by half or more, as one was in our test of HfVGe.", "The values leave out spin–orbit coupling."], "structure": {"origin_choice": 2, "cell": {"a": 4.091, "c": 10}, "sites": [["Lu", "2c", 0.25, 0.25, 0.2489], ["Pt", "2a", 0.75, 0.25, 0], ["Pt", "2c", 0.25, 0.25, 0.6279], ["Si", "2b", 0.75, 0.25, 0.5], ["Si", "2c", 0.25, 0.25, 0.8632]], "relaxed_in": "r²SCAN", "starting_structure": "a calculated one from the Open Quantum Materials Database"}, "values": {"has_imaginary_modes": false, "highest_frequency_cm-1": 414, "optical_frequencies_at_gamma_cm-1": [54, 62, 62, 73, 73, 82, 84, 84, 96, 96, 97, 118, 118, 121, 146, 282, 282, 292, 299, 299, 314, 314, 335, 356, 356, 404, 412], "frequencies_at_zone_boundary_cm-1": {"Z": [34, 34, 37, 37, 56, 58, 71, 80, 80, 86, 86, 86, 93, 93, 105, 118, 118, 152, 282, 284, 284, 297, 297, 314, 314, 335, 354, 354, 398, 414], "R": [56, 56, 62, 62, 78, 78, 82, 82, 87, 87, 88, 88, 92, 92, 116, 116, 145, 145, 287, 287, 291, 291, 315, 315, 330, 330, 358, 358, 404, 404], "X": [62, 62, 66, 66, 74, 74, 82, 82, 83, 83, 88, 88, 96, 96, 113, 113, 146, 146, 287, 287, 292, 292, 314, 314, 330, 330, 360, 360, 403, 403], "M": [62, 62, 66, 66, 81, 81, 85, 85, 85, 85, 96, 96, 102, 102, 146, 146, 159, 159, 289, 289, 294, 294, 299, 299, 325, 325, 368, 368, 397, 397], "A": [67, 67, 72, 72, 76, 76, 81, 81, 84, 84, 91, 91, 96, 96, 146, 146, 159, 159, 290, 290, 291, 291, 299, 299, 325, 325, 368, 368, 397, 397]}, "dispersion_cm-1": {"(ζ, 0, 0)": {"ζ = 0": [0, 0, 0, 54, 63, 63, 73, 73, 82, 84, 84, 96, 96, 97, 118, 118, 121, 146, 282, 282, 292, 299, 299, 314, 314, 335, 356, 356, 404, 412], "ζ = 1/4*": [36, 45, 58, 62, 67, 72, 79, 81, 84, 88, 91, 93, 96, 105, 107, 115, 124, 145, 283, 283, 295, 296, 299, 317, 330, 337, 347, 360, 403, 408], "ζ = 1/2": [62, 62, 66, 66, 74, 74, 82, 82, 83, 83, 88, 88, 96, 96, 113, 113, 146, 146, 287, 287, 292, 292, 314, 314, 330, 330, 360, 360, 403, 403]}, "(ζ, ζ, 0)": {"ζ = 0": [0, 0, 0, 54, 63, 63, 73, 73, 82, 84, 84, 96, 96, 97, 118, 118, 121, 146, 282, 282, 292, 299, 299, 314, 314, 335, 356, 356, 404, 412], "ζ = 1/4*": [45, 59, 59, 72, 75, 80, 80, 83, 88, 91, 92, 94, 96, 111, 111, 119, 134, 146, 284, 286, 294, 295, 297, 325, 329, 333, 346, 365, 401, 405], "ζ = 1/2": [62, 62, 66, 66, 81, 81, 85, 85, 85, 85, 96, 96, 102, 102, 146, 146, 159, 159, 289, 289, 294, 294, 299, 299, 325, 325, 368, 368, 397, 397]}, "(0, 0, ζ)": {"ζ = 0": [0, 0, 0, 54, 63, 63, 73, 73, 82, 84, 84, 96, 96, 97, 118, 118, 121, 146, 282, 282, 292, 299, 299, 314, 314, 335, 356, 356, 404, 412], "ζ = 1/4*": [18, 18, 34, 52, 52, 55, 77, 78, 78, 85, 85, 95, 95, 97, 110, 118, 118, 150, 283, 283, 287, 298, 298, 314, 314, 335, 355, 355, 400, 413], "ζ = 1/2": [34, 34, 37, 37, 56, 58, 71, 80, 80, 86, 86, 86, 93, 93, 105, 118, 118, 152, 282, 284, 284, 297, 297, 314, 314, 335, 354, 354, 398, 414]}}, "density_of_states": {"bin_width_cm-1": 25, "percent_of_modes": [0, 3, 13, 29, 7, 7, 1, 0, 0, 0, 0, 15, 6, 7, 5, 2, 5]}, "mean_frequency_cm-1": 186, "mean_frequency_by_element_cm-1": {"Lu": 84, "Pt": 107, "Si": 315}, "debye_temperature_of_the_mean_frequency_K": 356, "widest_gap_cm-1": 123, "branch_groups": [{"branches": 18, "range_cm-1": [0, 159], "kinetic_energy_percent": {"Pt": 63, "Lu": 33}}, {"branches": 10, "range_cm-1": [282, 369], "kinetic_energy_percent": {"Si": 94}}, {"branches": 2, "range_cm-1": [397, 414], "kinetic_energy_percent": {"Si": 96}}], "zero_point_energy_meV_per_atom": 34.5, "vibrational_free_energy_meV_per_atom": {"50 K": 34, "100 K": 29, "200 K": 8, "298 K": -23, "600 K": -161, "1000 K": -402}, "vibrational_entropy_J_per_K_mol_atoms": {"50 K": 5.2, "100 K": 13.5, "200 K": 26.0, "298 K": 34.8, "600 K": 51.4, "1000 K": 64.0}, "isochoric_heat_capacity_J_per_K_mol_atoms": {"50 K": 9.0, "100 K": 15.0, "200 K": 20.8, "298 K": 22.8, "600 K": 24.4, "1000 K": 24.7}, "isochoric_specific_heat_at_298_K_J_per_g_K": 0.184, "mean_on_site_force_constant_N_per_m": {"Lu": 78, "Pt": 179, "Si": 172}, "rms_displacement_along_one_axis_at_298_K_Å": {"Lu": 0.084, "Pt": 0.08, "Si": 0.079}, "rms_displacement_along_one_axis_at_0_K_Å": {"Lu": 0.035, "Pt": 0.032, "Si": 0.047}, "rms_displacement_by_axis_at_298_K_Å": {"Lu": {"c": 0.089, "perpendicular to c": 0.082}, "Pt": {"c": 0.086, "perpendicular to c": 0.077}, "Si": {"c": 0.076, "perpendicular to c": 0.081}}}, "ground_state": {"method": "r²SCAN", "program": "dft", "energy_above_hull_meV_per_atom": 0, "magnetic_order": "none"}, "notes_on_the_results": {"notes": ["The zone's boundary is listed only where a wave doubles the cell. The softest mode there has 75% of its kinetic energy on Pt and 17% on Lu, and moves the atoms mostly perpendicular to c. Pt moves furthest."]}, "run_times": {"this_property": ["r²SCAN single point (10 atoms, 512 k-points): 22 s on 4 vCPUs (Intel Xeon).", "r²SCAN single point, 30 runs: from 28 s (10 atoms, 512 k-points) to 1.8 min (20 atoms, 256 k-points) on 16 vCPUs (Intel Xeon), summing to 32 min.", "phonopy, phonon spectrum and thermal properties from given force constants (10 atoms): 1 s on 4 vCPUs (Intel Xeon).", "phonopy, phonon density of states from given force constants (10 atoms): 1 s on 4 vCPUs (Intel Xeon).", "phonopy, phonon dispersion from given force constants (10 atoms): 1 s on 4 vCPUs (Intel Xeon).", "Together these used 8.5 vCPU-hours."]}}